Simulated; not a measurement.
{"property": "how strain changes a point defect's energies", "host": "fcc Rh", "formula": "Rh", "defect": "Au on a site of Rh", "symbol": "Au_Rh", "method": "Plane-wave PAW DFT, in a supercell of 108 sites with 6×6×6 k-points, Methfessel–Paxton smearing of 0.2 eV and the defect's own symmetry, at 0 K and without vibrations, dispersion or spin–orbit coupling. It started on that site and was rattled and relaxed, and no other site was searched. PBEsol relaxed the atoms to 0.005 eV/Å without strain, and to 0.01 at each strain of the series. r²SCAN and RPBE each moved the atoms again, without strain. Each method has its own lattice and elastic constants, and its cutoff's middle is 390 eV in PBEsol, 450 eV in r²SCAN and 390 eV in RPBE. Each relaxed cell was searched for lower electronic states of that symmetry. A strained one starts from the unstrained structure and magnetic order, so another form may come lower under strain. Dipoles come from the stress less the perfect supercell's, averaged over the defect's own symmetry.", "known_error": "On about 4×4×4 k-points the main method (PBEsol, or RPBE in Fe, Co and Ni) missed 63 measured volumes of solutes and vacancies in elemental metals by just over 25% of their mean size on average, with every clear sign right, which narrowly fails a mark that was set beforehand. It was worst in iron and for both vacancies that were checked, whose contractions came out about twice the measured ones. No compound was checked. The series' departures from straight lines depend on the k-mesh, and are unsure.", "definitions": "Strain and stress are positive in tension. The conventional cell's a lies along x and its b in the plane of x and y, and tensors are listed as xx, yy, zz, yz, xz and xy. The elastic dipole is minus the formation energy's slope in the strain, with the atoms' chemical potentials fixed. The relaxation volume is that energy's slope in the pressure, where 1 Å³ is 6.24 meV/GPa. It's the crystal's change of volume at a fixed number of sites. An atom's listed neighbours are only its nearest, and may leave out bonds that are over about a tenth longer. Under biaxial strain the crystal is a film on the named plane with a free face, and under uniaxial stress a bar along the named direction with free sides, both by linear elasticity.", "notes": [], "host_crystal": {"space_group": "Fm-3m", "a_b_c_Å": {"PBEsol": [3.78, 3.78, 3.78], "r²SCAN": [3.8, 3.8, 3.8], "RPBE": [3.853, 3.853, 3.853]}, "volume_per_atom_Å3": {"PBEsol": 13.5, "r²SCAN": 13.72, "RPBE": 14.3}, "bulk_modulus_GPa": {"PBEsol": 296, "r²SCAN": 282, "RPBE": 239}, "elastic_constants_in_PBEsol_GPa": {"C11": 473, "C12": 208, "C44": 214}}, "structure_in_PBEsol": {"point_group_within_0.04_Å": "m-3m", "in_words": "One Au has 12 Rh at 2.71 Å, and lies on a site of Rh, which in the perfect crystal has 12 neighbours at a mean 2.67 Å.", "nearest_atoms_Å": ["Au 0.00 0.00 0.00", "Rh 1.92 1.92 0.00", "Rh 1.92 0.00 1.92", "Rh 1.92 0.00 -1.92", "Rh -1.92 1.92 0.00", "Rh -1.92 -1.92 0.00", "Rh 0.00 -1.92 -1.92", "Rh -1.92 0.00 1.92", "Rh 0.00 1.92 1.92", "Rh 0.00 -1.92 1.92", "Rh 1.92 -1.92 0.00", "Rh -1.92 0.00 -1.92", "Rh 0.00 1.92 -1.92"]}, "Bader_charges_and_volumes_in_PBEsol": "Au -0.25 e and 15.4 Å³", "elastic_dipole_eV": {"PBEsol": [6.2, 6.2, 6.2, 0.0, 0.0, 0.0], "r²SCAN": [6.3, 6.3, 6.3, 0.0, 0.0, 0.0], "RPBE": [5.8, 5.8, 5.8, 0.0, 0.0, 0.0]}, "relaxation_volume_Å3": {"PBEsol": 3.4, "r²SCAN": 3.6, "RPBE": 3.9}, "slopes_of_the_formation_energy": {"meV_per_%_of_biaxial_strain": {"(1 1 1)": {"PBEsol": -91, "r²SCAN": -92, "RPBE": -86}}, "meV_per_%_of_strain_under_uniaxial_stress": {"[1 0 0]": {"PBEsol": -24, "r²SCAN": -24, "RPBE": -23}}}, "agreement_of_the_methods": "Each of the defect's volumes and slopes has 3 methods. Of the 3 that aren't close to zero, they agree on every sign, and their range is a median 7% of the largest size.", "series_in_PBEsol": {"hydrostatic_pressure": {"volume_change_%": [-1.5, 0.0, 1.5], "pressure_GPa": [4.63, 0.0, -4.26], "defect": {"change_in_formation_energy_meV": [94, 0, -92], "mean_distance_from_Au_to_its_12_nearest_Rh_Å": [2.699, 2.713, 2.728]}}, "biaxial_strain_on_(1 1 1)": {"strain_%": [-2.0, -1.0, 0.0, 1.0, 2.0], "stress_GPa": [-14.8, -6.96, 0.0, 6.14, 11.53], "volume_change_per_unit_strain": 1.47, "defect": {"change_in_formation_energy_meV": [180, 90, 0, -92, -187], "mean_distance_from_Au_to_its_12_nearest_Rh_Å": [2.685, 2.699, 2.713, 2.728, 2.743]}}, "uniaxial_stress_along_[1 0 0]": {"strain_%": [-1.0, 0.0, 1.0], "stress_GPa": [-3.49, 0.0, 3.43], "volume_change_per_unit_strain": 0.39, "defect": {"change_in_formation_energy_meV": [23, 0, -25], "mean_distance_from_Au_to_its_12_nearest_Rh_Å": [2.709, 2.713, 2.717]}}}, "run_times": ["PBEsol relaxation, in the DFT code (108 atoms): 28 s on 32 vCPUs (AMD EPYC).", "PBEsol relaxation and search for lower states of the perfect supercell, in the DFT code (108 atoms): 90 s on 32 vCPUs (AMD EPYC).", "PBEsol relaxation and search for lower states, in the DFT code (108 atoms): 368 s on 32 vCPUs (Intel Xeon).", "PBEsol relaxations and searches for lower states under strain of the perfect supercell, in the DFT code, 3 runs (108 atoms): 235 to 547 s each on 32 vCPUs (AMD EPYC).", "PBEsol relaxations and searches for lower states under strain, in the DFT code, 3 runs (108 atoms): 556 to 1,372 s each on 32 vCPUs (AMD EPYC, Intel Xeon).", "r²SCAN relaxation and search for lower states of the perfect supercell, in the DFT code (108 atoms): 166 s on 32 vCPUs (AMD EPYC).", "r²SCAN relaxation and search for lower states, in the DFT code (108 atoms): 373 s on 32 vCPUs (AMD EPYC).", "RPBE relaxation and search for lower states of the perfect supercell, in the DFT code (108 atoms): 82 s on 32 vCPUs (AMD EPYC).", "RPBE relaxation and search for lower states, in the DFT code (108 atoms): 414 s on 32 vCPUs (AMD EPYC)."]}